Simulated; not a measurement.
{"formula": "CaSi", "space_group": "Cmcm", "property": "phonon spectrum", "method": {"name": "harmonic phonons by finite displacements in r²SCAN", "program": "The DFT code for the forces and phonopy 4.13 for the interpolation, with our own scripts for the force constants and sums", "known_error": "In our tests on crystals that r²SCAN makes metals without moments, the entropy at 298 K was typically 2% from the measured one and at worst 13% too low (13 crystals), the highest optical frequency at Γ, without any longitudinal shift, typically 4% and at worst 14% (14), and the zone's boundary wasn't tested."}, "notes": ["The force constants are from frozen waves at 12 distinct wavevectors, on a superlattice that is at least 11 Å across.", "The electrons are smeared by 0.15 eV, which weakens any anomaly that comes from the Fermi surface.", "The sums over the modes are given whether or not the crystal survives to each temperature, and leave out anharmonicity, thermal expansion and the electrons' part.", "The k-points can move a metal's low modes far: in our tests a denser mesh raised one by half in one metal, and made a large imaginary one real in another.", "An instability that the Fermi surface causes between the calculated wavevectors could be missed, as could a weak one to a uniform strain.", "The Debye temperature is that of a Debye spectrum with the same mean frequency, and can lie far from the usual one, which rests on the sound waves.", "The dispersion's lines are in the reciprocal axes of the conventional cell, and run from Γ up to the wave that doubles the primitive cell. A point with * is interpolated, which is least sure for the lowest branches, and can make a real mode imaginary.", "Wavevectors q are in the reciprocal axes of the conventional cell. After ≡ comes the shortest equivalent one."], "values": {"has_imaginary_modes": false, "highest_frequency_cm-1": 381, "optical_frequencies_at_gamma_cm-1": [145, 173, 198, 206, 214, 226, 250, 362, 380], "frequencies_at_zone_boundary_cm-1": {"q = (1, 0, 0) ≡ (0, 1, 0)": [87, 89, 129, 155, 156, 185, 195, 205, 216, 256, 346, 381], "q = (1/2, 1/2, 0)": [120, 147, 154, 160, 164, 174, 192, 216, 228, 243, 352, 376], "q = (1/2, 1/2, 1/2)": [148, 148, 164, 164, 186, 186, 212, 212, 240, 240, 343, 343], "q = (1, 0, 1/2) ≡ (0, 1, 1/2)": [152, 152, 168, 168, 169, 169, 207, 207, 239, 239, 343, 343], "q = (0, 0, 1/2)": [155, 155, 166, 166, 194, 194, 211, 211, 217, 217, 335, 335]}, "dispersion_cm-1": {"(ζ, 0, 0)": {"ζ = 0": [0, 0, 0, 145, 173, 198, 206, 214, 226, 250, 362, 380], "ζ = 1/4*": [72, 82, 115, 157, 173, 188, 199, 203, 233, 249, 357, 378], "ζ = 1/2": [127, 145, 153, 162, 169, 170, 188, 217, 228, 243, 351, 376], "ζ = 3/4*": [113, 128, 130, 162, 171, 188, 195, 203, 220, 245, 349, 378], "ζ = 1": [87, 89, 129, 155, 156, 185, 195, 205, 216, 256, 346, 381]}, "(0, ζ, 0)": {"ζ = 0": [0, 0, 0, 145, 173, 198, 206, 214, 226, 250, 362, 380], "ζ = 1/4*": [30, 31, 50, 144, 171, 192, 208, 214, 223, 251, 360, 380], "ζ = 1/2": [58, 59, 98, 139, 166, 187, 208, 214, 216, 253, 354, 381], "ζ = 3/4*": [79, 80, 133, 137, 159, 186, 201, 208, 216, 255, 348, 381], "ζ = 1": [87, 89, 129, 155, 156, 185, 195, 205, 216, 256, 346, 381]}, "(0, 0, ζ)": {"ζ = 0": [0, 0, 0, 145, 173, 198, 206, 214, 226, 250, 362, 380], "ζ = 1/8*": [42, 50, 75, 153, 175, 194, 210, 216, 223, 248, 355, 374], "ζ = 1/4*": [85, 95, 139, 170, 180, 185, 213, 216, 222, 240, 338, 360], "ζ = 3/8*": [125, 134, 171, 181, 185, 188, 199, 219, 222, 227, 329, 347], "ζ = 1/2": [155, 155, 166, 166, 194, 194, 211, 211, 217, 217, 335, 335]}}, "density_of_states": {"bin_width_cm-1": 20, "percent_of_modes": [0, 0, 0, 1, 2, 3, 6, 13, 16, 10, 14, 13, 5, 0, 0, 0, 5, 7, 5, 0]}, "mean_frequency_cm-1": 209, "mean_frequency_by_element_cm-1": {"Ca": 173, "Si": 245}, "debye_temperature_of_the_mean_frequency_K": 401, "widest_gap_cm-1": 72, "branch_groups": [{"branches": 10, "range_cm-1": [0, 256], "kinetic_energy_percent": {"Ca": 60, "Si": 40}}, {"branches": 2, "range_cm-1": [328, 381], "kinetic_energy_percent": {"Si": 98}}], "zero_point_energy_meV_per_atom": 38.8, "vibrational_free_energy_meV_per_atom": {"50 K": 39, "100 K": 37, "200 K": 23, "298 K": -1, "600 K": -115, "1000 K": -326}, "vibrational_entropy_J_per_K_mol_atoms": {"50 K": 1.3, "100 K": 6.9, "200 K": 18.8, "298 K": 27.5, "600 K": 44.1, "1000 K": 56.6}, "isochoric_heat_capacity_J_per_K_mol_atoms": {"50 K": 3.9, "100 K": 12.9, "200 K": 20.5, "298 K": 22.8, "600 K": 24.4, "1000 K": 24.7}, "isochoric_specific_heat_at_298_K_J_per_g_K": 0.668, "mean_on_site_force_constant_N_per_m": {"Ca": 74, "Si": 111}, "rms_displacement_along_one_axis_at_298_K_Å": {"Ca": 0.091, "Si": 0.088}, "rms_displacement_along_one_axis_at_0_K_Å": {"Ca": 0.051, "Si": 0.053}, "rms_displacement_by_axis_at_298_K_Å": {"Ca": {"a": 0.091, "b": 0.092, "c": 0.089}, "Si": {"a": 0.092, "b": 0.09, "c": 0.08}}}, "measured": ["Measured: heat capacity 46.42 J/(mol K) (orthorhombic, 298.15 K).", "Measured: heat capacity 46.42 J/(mol K), or 23.21 J/(K·mol of atoms) (orthorhombic, 298.15 K).", "Measured on CaSi (Cmcm): highest zone-centre phonon 355.9 cm⁻¹ (film, micro-Raman at room temperature).", "Measured: standard entropy 45.2 J/(mol K) (orthorhombic, 298 K).", "Measured: standard entropy 45.19 J/(mol K) (orthorhombic, 298.15 K)."], "structure": {"cell": {"a": 4.546, "b": 10.69, "c": 3.902}, "sites": [["Ca", "4c", 0, 0.1383, 0.25], ["Si", "4c", 0, 0.4313, 0.25]], "relaxed_in": "r²SCAN", "starting_structure": "a measured one from the Crystallography Open Database"}, "ground_state": {"method": "r²SCAN", "program": "dft", "energy_above_hull_meV_per_atom": 0, "magnetic_order": "none"}, "notes_on_the_results": {"notes": ["The zone's boundary is listed only where a wave doubles the cell. The softest mode there has 55% of its kinetic energy on Ca and 45% on Si, and moves the atoms mostly along c."]}, "run_times": {"this_property": ["r²SCAN single point (4 atoms, 1,536 k-points): 16 s on 4 vCPUs (AMD EPYC).", "r²SCAN single point, 42 runs: from 12 s (4 atoms, 1,536 k-points) to 51 s (16 atoms, 384 k-points) on 16 vCPUs (AMD EPYC), summing to 24 min.", "phonopy, phonon spectrum and thermal properties from given force constants (4 atoms): 1 s on 4 vCPUs (AMD EPYC).", "phonopy, phonon density of states from given force constants (4 atoms): 2 s on 4 vCPUs (AMD EPYC).", "phonopy, phonon dispersion from given force constants (4 atoms): 2 s on 4 vCPUs (AMD EPYC).", "Together these used 6.4 vCPU-hours."]}}